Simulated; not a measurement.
{"formula": "Cs2AgCrBr6", "space_group": "Fm-3m", "property": "refractive index and optical absorption", "method": {"name": "r²SCAN+U+rVV10 by independent particles, moved to HSE06's gap, without excitons, local fields, phonons or spin–orbit coupling", "program": "dft", "known_error": "We have no test on magnets, and in our tests on 54 other crystals with direct gaps over 1.2 eV, it missed the refractive index measured below the gap by 3% on average."}, "notes": ["In a magnet one shift for all transitions is crude, and those within an ion's own shell, which colour many such crystals, are missing. Its magnetic order, with its orbitals, has less symmetry than the given structure, and so adds to any difference between polarisations. Domains, or warmth, would average that part out.", "The onsets share the error of HSE06's gap. In our tests on 44 magnetic insulators of 3d metals, HSE06 missed the measured gap, mostly an edge of absorption, by 0.7 eV on average, and was usually too wide.", "The remaining notes are on the crystal's structure and ground state.", "In our tests on five chlorides and bromides, the gap in r²SCAN with a U was up to 1.5 eV too narrow.", "r²SCAN+U+rVV10 can choose the wrong magnetic order, or give one to a crystal that really has none."], "caution": "Some of these results are doubtful; see the notes after them.", "structure": {"cell": {"a": 10.682}, "sites": [["Cs", "8c", 0.25, 0.25, 0.25], ["Ag", "4a", 0, 0, 0], ["Cr", "4b", 0.5, 0.5, 0.5], ["Br", "24e", 0.2625, 0, 0]], "relaxed_in": "r²SCAN+U+rVV10 (U = 1 eV on Cr)", "starting_structure": "a calculated one from the Alexandria database"}, "values": {"refractive_index_at_long_wavelengths": 2.13, "electronic_permittivity": 4.55, "refractive_index_at_589_nm": 2.43, "abbe_number": null, "onset_of_direct_absorption_at_1_per_μm_eV": 2.57, "onset_above_band_gap_eV": 0.51, "onset_of_direct_absorption_at_10_per_μm_eV": 2.6, "direct_absorption_at_589_nm_per_μm": 0, "efficiency_of_an_ideal_solar_cell_0.5_μm_thick_by_direct_absorption_percent": 8.8}, "ground_state": {"method": "r²SCAN+U+rVV10", "program": "dft", "energy_above_hull_meV_per_atom": 3, "magnetic_order": "antiferromagnetic"}, "notes_on_the_results": {"notes": ["Every transition is moved up by 0.74 eV, which makes the least direct gap 2.30 eV, as in HSE06. The band gap in HSE06 is 2.06 eV, and without phonons nothing is absorbed between the two.", "The transition across r²SCAN+U+rVV10's least direct gap is forbidden or nearly so: its Kane energy 2|p|²/m is under 0.01 eV. The first transition at that point whose mean Kane energy is 1 eV or more lies 0.63 eV higher.", "Up to 9 eV, the mean ε₂, smoothed by 0.1 eV, has peaks of 7.1 at 2.7 eV, 1.3 at 4.1 eV, 3.1 at 5.6 eV and 4.9 at 8.6 eV.", "The mean index rises by 0.8730 from 656 to 486 nm, for an Abbe number of 1.6, which doesn't count, since the crystal absorbs at or near those wavelengths.", "Sunlight (AM1.5G) offers 13.2 mA/cm² above the band gap of 2.06 eV, of which a film 500 nm thick on a mirror, with no reflection at its front, absorbs 5.5 by direct transitions. With only the radiative loss of a perfect absorber with that gap, a film's efficiency would be 8.8%.", "The order of its spins splits polarisations that the given structure makes alike, so the spread of the onsets is unsure, and the birefringence may owe something to that order."]}, "run_times": {"this_property": ["HSE06 single point with band energies (20 atoms, 18 k-points, bands at 5 k-points, spin-polarised): 57 s on 16 vCPUs (Intel Xeon).", "r²SCAN+U+rVV10 single point with independent-particle optics (20 atoms, 64 k-points, 210 bands, k·p interpolation between the k-points, spin-polarised): 1.9 min on 16 vCPUs (Intel Xeon).", "r²SCAN+U+rVV10 single point with independent-particle optics (20 atoms, 64 k-points, 1 k-point for the optics, 48 empty bands, spin-polarised): 39 s on 16 vCPUs (Intel Xeon).", "Together these used 56 vCPU-minutes."]}}